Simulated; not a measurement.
{"formula": "Tl3VS4", "space_group": "I-43m", "property": "the gap and the moments in a hybrid functional", "method": {"name": "a hybrid functional, starting from the crystal as relaxed in r²SCAN+rVV10", "program": "dft", "settings": {"hybrid": "PBE0"}, "run_in": "PBE0", "as_run": ["The DFT code calculated the crystal as relaxed in r²SCAN+rVV10, with no atom moved, in PBE0, which has 25% exact exchange at every range, with the rest of exchange and correlation from PBE."], "in_general": "Bands and any moments are made self-consistent in the hybrid from the ground state's magnetic order, with atoms held and without spin–orbit coupling. The less a crystal screens, the more exact exchange it needs. In our tests against 125 nonmagnetic solids' measured gaps, HSE06 was mostly nearer where PBE0 gave under 5 eV, which averaged 0.5 too wide. PBE0 was nearer above. Beyond 6.5 eV both fell short. The DFT code gives the levels and the moments, and our own scripts find the band edges among them.", "caveats": ["Spin–orbit coupling, which is left out, may narrow this gap. In our tests on 202 insulators with thallium, pooled over methods from PBE and r²SCAN to hybrids and G₀W₀, it took 0.15 eV off the gap in the median, and up to 1.0."]}, "notes": ["The DFT code calculated the crystal as relaxed in r²SCAN+rVV10, with no atom moved, in PBE0, which has 25% exact exchange at every range, with the rest of exchange and correlation from PBE."], "values": {"band_gap_by_PBE0_in_eV": 3.43}, "structure": {"cell": {"a": 7.503}, "sites": [["Tl", "6b", 0, 0.5, 0.5], ["V", "2a", 0, 0, 0], ["S", "8c", 0.1657, 0.1657, 0.1657]], "relaxed_in": "r²SCAN+rVV10", "starting_structure": "a measured one from the Crystallography Open Database"}, "notes_on_the_results": {"notes": ["Band gap (PBE0): 3.43 eV, direct, at N. Spin–orbit coupling, which is left out, may narrow this gap. In our tests on 202 insulators with thallium, pooled over methods from PBE and r²SCAN to hybrids and G₀W₀, it took 0.15 eV off the gap in the median, and up to 1.0. r²SCAN+rVV10's own gap is 2.11 eV, and direct."]}, "run_times": {"this_calculation": ["PBE0 single point (8 atoms, 4×4×4 k-mesh): 11 s on 16 vCPUs (AMD EPYC)."]}}